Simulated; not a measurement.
{"formula": "Se", "space_group": "Cc", "property": "orbital make-up of the electronic states", "method": {"name": "r²SCAN+rVV10, with Löwdin's projections of the states", "program": "our DFT code", "known_error": "In our tests on 61 crystals, our DFT code and VASP agreed within 0.05 eV on a centre and 1 point on a share nine times in ten, but another choice of orbitals often changes a share by 10 to 60% of itself, and typically moves a centre by 0.1 eV, or by 0.3 for an early metal's d and 0.7 for a metal's p."}, "notes": ["Our DFT code projects the states on free atoms' orbitals, made orthogonal by Löwdin's method, and our own script averages over energy, so counts and shares are approximate.", "A shell's centre is the mean energy of the middle 80% of its filled states, over all its element's atoms, and its marks are the means around their 10% and 90% points. Its count includes its share of the bonds, so a formally empty shell has one too.", "Energies are from the valence-band top, and states are counted down to −17 eV. A shell may have gaps between its marks, so its centre is a mean and needn't be a level. Weight in a distant band can pull a mark far out, and the centre too.", "The shares of the highest filled and the lowest empty state are means over any states that are degenerate with them. Those within 0.3 eV can differ, since a flatter band nearby can outweigh that state.", "The rest of the states lies in shells that aren't named, such as most elements' outer s, or in no orbital, as between the atoms.", "These states are calculated without spin–orbit coupling, which would split Se 4p.", "The remaining notes are on the crystal's structure and ground state.", "The gap in r²SCAN+rVV10 is typically 20 to 30% too narrow, by our tests."], "caution": "The crystal's structure or ground state is in some doubt; see the notes after the results.", "values": {"filled_shells": {"Se 4p": {"electrons_per_atom": 4.1, "centre_eV": -2.99, "lower_mark_eV": -7.2, "upper_mark_eV": -0.6}}, "shares_within_0.3_eV_of_the_valence_band_top_percent": {"Se 4p": 97, "the rest": 3}, "shares_within_0.3_eV_of_the_conduction_band_bottom_percent": {"Se 4p": 87, "the rest": 13}, "shares_of_the_highest_filled_state_percent": {"Se 4p": 98, "the rest": 2}, "shares_of_the_lowest_empty_state_percent": {"Se 4p": 86, "the rest": 14}}, "structure": {"cell": {"a": 8.523, "b": 14.423, "c": 6.378, "beta": 117.86}, "sites": [["Se", "4a", 0, 0.0382, 0], ["Se", "4a", 0.1566, 0.3509, 0.5847], ["Se", "4a", 0.1597, 0.0768, 0.393], ["Se", "4a", 0.2863, 0.3065, 0.984], ["Se", "4a", 0.3543, 0.1493, -0.007]], "relaxed_in": "r²SCAN+rVV10", "starting_structure": "a calculated one from the Open Quantum Materials Database"}, "ground_state": {"method": "r²SCAN+rVV10", "program": "our DFT code", "energy_above_hull_meV_per_atom": 102, "magnetic_order": "none"}, "notes_on_the_results": {"notes": ["The remaining notes are on the crystal's structure and ground state.", "Another structure of this formula, a measured one (COD 9008579) in space group P3_221, lies 102 meV per atom below the crystal."]}, "run_times": {"this_property": ["Our DFT code, r²SCAN+rVV10 single point with density of states (10 atoms, 5×5×5 k-mesh, 10×10×10 k-mesh for the density of states): 85 s on 16 vCPUs (AMD EPYC)."]}}